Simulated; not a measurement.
{"formula": "Li3Mn5Cr3O16", "space_group": "Cm", "property": "orbital make-up of the electronic states", "method": {"name": "r²SCAN+U (U = 1.7 eV on Mn and 1 eV on Cr), with Löwdin's projections of the states", "program": "our DFT code", "known_error": "In our tests on eleven compounds of Cr to Ni, VASP's U, which acts on other orbitals than our DFT code's, gave the d states 1 to 9 points more of the valence edge, in one made the lowest empty state another band's, and moved the d states' centre up by up to 0.4 eV and the anion's p down by up to 0.6 in the five where those were compared, while another choice of orbitals often changes a share by 10 to 60% of itself."}, "notes": ["Our DFT code projects the states on free atoms' orbitals, made orthogonal by Löwdin's method, and our own script averages over energy, so counts and shares are approximate.", "A shell's centre is the mean energy of the middle 80% of its filled states, over all its element's atoms, and its marks are the means around their 10% and 90% points. Its count includes its share of the bonds, so a formally empty shell has one too.", "What a shell has below the lowest energy that is counted, as in the 2s bands of N, O and F, is left out, so its count can be short.", "Energies are from the valence-band top, and states are counted down to −12 eV. A shell may have gaps between its marks, so its centre is a mean and needn't be a level. Weight in a distant band can pull a mark far out, and the centre too.", "The U lowers the filled states of the shell that it acts on and raises the empty ones, so these figures depend on its size.", "The shares of the highest filled and the lowest empty state are means over any states that are degenerate with them. Those within 0.3 eV can differ, since a flatter band nearby can outweigh that state.", "The rest of the states lies in shells that aren't named, such as most elements' outer s, or in no orbital, as between the atoms. Most metals' empty p shells aren't projected on, so their neighbours' counts and shares take in part of that weight.", "The remaining notes are on the crystal's structure and ground state.", "In our tests on oxides, the gap in r²SCAN with a U missed measured ones by 0.5 eV on average, and was about as often too wide as too narrow.", "r²SCAN+U can choose the wrong magnetic order, or give one to a crystal that really has none."], "structure": {"cell": {"a": 10.108, "b": 5.739, "c": 9.964, "beta": 109.12}, "sites": [["Li", "2a", 0, 0, 0], ["Li", "2a", 0.1339, 0, 0.3741], ["Li", "2a", 0.5026, 0, 0.5077], ["Mn", "2a", 0.3163, 0, 0.9363], ["Mn", "4b", 0.3174, 0.2519, 0.1886], ["Mn", "4b", 0.3168, 0.2499, 0.6904], ["Cr", "2a", 0.0672, 0, 0.6913], ["Cr", "2a", 0.5687, 0, 0.1876], ["Cr", "2a", 0.8177, 0, 0.44], ["O", "2a", 0.2031, 0, 0.5841], ["O", "2a", 0.213, 0, 0.0707], ["O", "2a", 0.4186, 0, 0.8069], ["O", "2a", 0.4319, 0, 0.2937], ["O", "2a", 0.7069, 0, 0.087], ["O", "2a", 0.7108, 0, 0.5763], ["O", "2a", 0.9247, 0, 0.3024], ["O", "2a", 0.9298, 0, 0.7949], ["O", "4b", 0.2017, 0.2683, 0.3038], ["O", "4b", 0.2058, 0.2217, 0.8104], ["O", "4b", 0.4309, 0.2252, 0.0681], ["O", "4b", 0.4331, 0.2696, 0.5748]], "relaxed_in": "r²SCAN+U (U = 1.7 eV on Mn and 1 eV on Cr)", "starting_structure": "a calculated one from the Alexandria database"}, "values": {"filled_shells": {"Mn 3d": {"electrons_per_atom": 4.8, "centre_eV": -4.66, "lower_mark_eV": -6.6, "upper_mark_eV": -2.2}, "Cr 3d": {"electrons_per_atom": 4.1, "centre_eV": -2.17, "lower_mark_eV": -5.4, "upper_mark_eV": -0.3}, "O 2p": {"electrons_per_atom": 5.0, "centre_eV": -3.63, "lower_mark_eV": -5.8, "upper_mark_eV": -1.6}}, "shares_within_0.3_eV_of_the_valence_band_top_percent": {"Cr 3d": 60, "O 2p": 35, "Mn 3d": 2, "the rest": 3}, "shares_within_0.3_eV_of_the_conduction_band_bottom_percent": {"Mn 3d": 51, "O 2p": 38, "Cr 3d": 2, "the rest": 9}, "shares_of_the_highest_filled_state_percent": {"Cr 3d": 56, "O 2p": 39, "Mn 3d": 2, "the rest": 3}, "shares_of_the_lowest_empty_state_percent": {"Mn 3d": 55, "O 2p": 31, "the rest": 14}, "other_spins_edge_below_the_valence_band_top_eV": 0.24, "other_spins_edge_above_the_conduction_band_bottom_eV": 0.48, "top_and_bottom_have_opposite_spins": false}, "ground_state": {"method": "r²SCAN+U", "program": "our DFT code", "energy_above_hull_meV_per_atom": 12, "magnetic_order": "ferrimagnetic"}, "run_times": {"this_property": ["Our DFT code, r²SCAN+U single point with density of states (27 atoms, 108 k-points, 864-point k-mesh for the density of states, spin-polarised): 7.3 min on 16 vCPUs (Intel Xeon)."]}}